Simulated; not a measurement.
{"formula": "LuBiO3", "space_group": "C2/c", "property": "relaxed structure and formation energy", "method": {"name": "r²SCAN", "program": "dft", "known_error": "On oxides and halides in our tests, it missed measured formation enthalpies by 0.07 eV per atom and volumes by 1% on average. Its competing phases and elements may have used any of our builds. Put on one zero, their energies agreed within 0.13 meV per atom in nine of ten, but about one magnetic run in fifty ended in another state."}, "notes": ["The values with spin–orbit coupling rest on a further run, with no atom moved. All the others leave it out. In our tests on four compounds of Pb, formation energies lay 0.12 eV per atom below measured enthalpies on average without the coupling, and 0.03 below with it.", "The hull is built from a list of measured and predicted phases of these elements, in the same method. Most of those were relaxed by a learned potential and then loosely by DFT, which in a few left the potential's cell as it was.", "Without spin–orbit coupling, which lowers free atoms of Tl, Pb, Bi and Po, the cohesive energy is too high.", "A label such as Lu1 counts that element's sites, in the structure's order.", "The formation energy is relative to hcp Lu (ferromagnetic in r²SCAN, unlike the real metal; the moments lower that metal by about 25 meV per Lu atom), rhombohedral Bi and O₂ molecules.", "With spin–orbit coupling a gap in r²SCAN is usually too narrow, so it needn't be nearer the real one than the gap without."], "values": {"formation_energy_eV_per_atom": -2.541, "energy_above_hull_meV_per_atom": 31, "cohesive_energy_eV_per_atom": 5.57, "band_gap_eV": 3.33, "gap_is_direct": false, "least_direct_gap_eV": 3.41, "density_g_per_cm3": 9.26, "volume_Å3_per_atom": 15.5, "magnetic_order": "none", "formation_energy_with_spin_orbit_eV_per_atom": -2.456, "band_gap_with_spin_orbit_eV": 3.02, "least_direct_gap_with_spin_orbit_eV": 3.06, "dimensions_of_bonding": 3, "is_polar": false, "nearest_neighbours_Å": {"Bi–O": 2.14, "Lu–O": 2.18}, "neighbours": {"Lu1": "6 O (2 at 2.20, 2 at 2.23 and 2 at 2.24 Å) [LuO₆ octahedron, angles 78 to 102°]", "Lu2": "6 O (2 at 2.18, 2 at 2.22 and 2 at 2.29 Å) [LuO₆ octahedron, angles 76 to 108°]", "Bi": "4 O (3 at 2.14 to 2.19 and 1 at 2.59 Å) [BiO₄, all to one side, with angles of 72 to 127°; 1 more O at 3.07 Å]", "O1": "2 Bi at 2.19 and 2.59 Å and 2 Lu at 2.22 and 2.23 Å", "O2": "1 Bi at 2.14 Å and 2 Lu at 2.20 and 2.29 Å", "O3": "1 Bi at 2.17 Å and 2 Lu at 2.18 and 2.24 Å"}, "shortest_distances_of_other_pairs_Å": {"Lu–Bi": 3.3, "Bi–Bi": 3.87}, "lowest_mixture_of_other_formulas": [{"formula": "Bi2O3", "space_group": "P2_1/c", "share_of_atoms": 0.5, "formation_energy_eV_per_atom": -1.284, "structure_is_from": "the Materials Project"}, {"formula": "Lu2O3", "space_group": "Ia-3", "share_of_atoms": 0.5, "formation_energy_eV_per_atom": -3.86, "structure_is_from": "the Materials Project"}], "energy_above_that_mixture_meV_per_atom": 31}, "structure": {"cell": {"a": 10.25, "b": 6.096, "c": 10.459, "beta": 108.45}, "sites": [["Lu", "4c", 0.25, 0.25, 0], ["Lu", "4e", 0, 0.2497, 0.25], ["Bi", "8f", 0.1362, 0.1689, 0.6347], ["O", "8f", 0.0774, 0.1713, 0.0792], ["O", "8f", 0.1489, 0.0356, 0.8274], ["O", "8f", 0.1673, 0.4593, 0.368]], "relaxed_in": "r²SCAN", "before_relaxation": {"source": "a calculated one from the Alexandria database", "space_group": "Cc", "cell": {"a": 10.279, "b": 6.119, "c": 10.485, "beta": 108.94}, "sites": [["Lu", "4a", 0, 0.2412, 0], ["Lu", "4a", 0.2474, 0.2515, 0.751], ["Bi", "4a", 0.1078, 0.3272, 0.3692], ["Bi", "4a", 0.3784, 0.3324, 0.1364], ["O", "4a", 0.0791, 0.0515, 0.6274], ["O", "4a", 0.1134, 0.4476, 0.1737], ["O", "4a", 0.1713, 0.3227, 0.9207], ["O", "4a", 0.3241, 0.3219, 0.5762], ["O", "4a", 0.4092, 0.0233, 0.8627], ["O", "4a", 0.4098, 0.487, 0.3317]]}}, "notes_on_the_results": {"notes": ["DFT reaches this structure both by itself and after a learned potential has taken the relaxation's first steps. No distortion of lower symmetry was looked for, except any that an order of spins or orbitals brings, so the crystal may be unstable against one.", "The crystal's relaxation began in space group Cc with 20 atoms in the primitive cell, and ended within 0.03 Å of the higher symmetry of space group C2/c.", "Through its 6 O, each Lu shares edges with 2 Bi, and corners with 6 Lu (Lu–O–Lu 141 to 153°) and 4 Bi. Through its 4 O, Bi shares edges with 2 Lu and 1 Bi, and corners with 4 Lu.", "Another structure of this formula, one from the Materials Project in space group R3c, lies 11 meV per atom above the crystal.", "The relaxed crystal is itself among the listed phases, one built by analogy.", "No moments survive from a start with parallel spins.", "The band gap is indirect, from a point near k = (0.65, 0.14, −0.44) to the zone-boundary point k = (1, 0, 0). The least direct gap lies at the zone-boundary point k = (1, 0, 0). Here k is in the reciprocal axes of the conventional cell.", "Without spin–orbit coupling, a wide gap in r²SCAN of an oxide of Bi is typically within about 10% of the measured edge of absorption."]}, "run_times": {"relaxation_and_ground_state": ["The learned potential PET-MAD, first guess at the structure, which DFT may not use (20 atoms): 14 s on 4 vCPUs (AMD EPYC).", "r²SCAN single point, 3 runs (20 atoms): from 18 s (24 k-points) to 41 s (32 k-points, spin-polarised) on 4 vCPUs (AMD EPYC), summing to 99 s.", "r²SCAN relaxation, 3 runs (20 atoms): from 15 s (24 k-points, 6 steps) to 23 s (32 k-points, 7 steps) on 16 vCPUs (AMD EPYC), summing to 55 s.", "r²SCAN single point with band energies, 3 runs (20 atoms, 32 k-points): from 15 s (bands at 30 k-points) to 27 s (bands at 87 k-points) on 16 vCPUs (AMD EPYC), summing to 61 s.", "r²SCAN+SOC single point with band energies, 2 runs (20 atoms, 24 k-points): 31 s (bands at 11 k-points) and 48 s (with a search for the band edges over many further k-points) on 16 vCPUs (AMD EPYC).", "Together these used 60 vCPU-minutes."]}}